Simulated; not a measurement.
{"formula": "CrFe2Ru", "space_group": "P4/mmm", "property": "band gap", "method": {"name": "HSE06, without phonons or spin–orbit coupling", "program": "dft", "known_error": "In our tests HSE06 closed several narrow gaps, of up to 0.3 eV, and an optical one of 0.75 eV. A zero can also be false where the real crystal has a lower symmetry."}, "notes": ["The remaining notes are on the crystal's structure and ground state.", "r²SCAN puts the magnetic metals Cr, Fe and Co too low in energy beside many of their compounds, so one that has been made can seem unstable, most of all where that element is among its competing phases.", "r²SCAN can give a metal moments that are too large, or that the real one lacks, and can choose the wrong order."], "caution": "The crystal's structure or ground state is in some doubt; see the notes after the results.", "values": {"band_gap_eV": 0.0}, "structure": {"cell": {"a": 3.726, "c": 3.684}, "sites": [["Cr", "1a", 0, 0, 0], ["Fe", "2e", 0, 0.5, 0.5], ["Ru", "1c", 0.5, 0.5, 0]], "relaxed_in": "r²SCAN", "starting_structure": "a calculated one from the Alexandria database"}, "ground_state": {"method": "r²SCAN", "program": "dft", "energy_above_hull_meV_per_atom": 99, "band_gap_eV": 0.0, "magnetic_order": "ferrimagnetic"}, "notes_on_the_results": {"notes": ["Neither spin has a gap at the Fermi level in HSE06.", "The remaining notes are on the crystal's structure and ground state.", "The ground state leaves out spin–orbit coupling, which is strong on Ru, and can change or remove the moments, and with them the order and any gap."]}, "run_times": {"this_property": ["HSE06 single point with band energies (4 atoms, 250 k-points, bands at 8 k-points, spin-polarised): 19 s on 16 vCPUs (AMD EPYC).", "HSE06 single point (4 atoms, 250 k-points, spin-polarised): 13 s on 16 vCPUs (AMD EPYC).", "Together these used 8.5 vCPU-minutes."]}}